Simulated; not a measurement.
{"series": "The ions of Zr(NMe2)X3, in the gas", "what_changes": "the ligand X", "about": "These values are gathered from the members' own records, and the series may have further members that aren't given here. A pair of members is compared in the methods that have both. The methods disagree on it if two put it in opposite orders, each by more than any stated margin, and it's otherwise too close to tell if one is within that margin. Signs are counted likewise. A percentage is null where the mean size is within the margin. Agreement between methods doesn't show that they're right.", "quantities": [{"quantity": "the vertical ionisation energy, in eV", "methods_and_checks": ["Single points in PySCF, in a triple-zeta basis with diffuse functions (quadruple zeta for CCSD(T)), on ωB97X-D3(BJ) structures, with a shared spin–orbit shift and, unless the value is vertical, zero-point energy. A member may never have been made. The check that follows covers only the members that are marked as within it. On 24 measured vertical ionisation energies of transition metals' compounds (d⁰ and d¹⁰ halides and oxides, metallocenes and two carbonyls), ωB97M-V is off by a mean of 0.22 eV (2.3%), which passes the limit of 5% that was set beforehand, as do its trends."], "members": [{"member": "ZrF3(NMe2) (X = F)", "ωB97M-V": 9.12, "PBE0-D3(BJ)": 9.0, "r²SCAN-D4": 8.87, "B2GP-PLYP-D3(BJ)": 9.17, "CCSD(T)": 9.26}, {"member": "ZrCl3(NMe2) (X = Cl)", "ωB97M-V": 9.23, "PBE0-D3(BJ)": 9.05, "r²SCAN-D4": 8.91, "B2GP-PLYP-D3(BJ)": 9.26, "CCSD(T)": 9.37}, {"member": "Zr(NH2)3(NMe2) (X = NH2, amido)", "ωB97M-V": 8.02, "PBE0-D3(BJ)": 7.79, "r²SCAN-D4": 7.58, "B2GP-PLYP-D3(BJ)": 8.03, "CCSD(T)": 8.14}, {"member": "Zr(NMe2)(OH)3 (X = OH, hydroxo)", "ωB97M-V": 8.02, "PBE0-D3(BJ)": 7.88, "r²SCAN-D4": 7.76, "B2GP-PLYP-D3(BJ)": 8.04, "CCSD(T)": 8.14}], "agreement": {"margin": 0.05, "all methods": {"on_each_member's_sign": {"agree": 4, "disagree": 0}, "on_each_pair's_order": {"agree": 4, "disagree": 0, "too_close_to_tell": 2}}, "PBE0-D3(BJ) against ωB97M-V": {"on_each_member's_sign": {"agree": 4, "disagree": 0}, "on_each_pair's_order": {"agree": 4, "disagree": 0, "too_close_to_tell": 2}, "mean_difference": -0.167, "mean_absolute_difference_as_percent_of_the_mean_size": 1.9, "mean_absolute_difference_in_changes_between_members_as_percent_of_their_mean_size": 7.8}, "r²SCAN-D4 against ωB97M-V": {"on_each_member's_sign": {"agree": 4, "disagree": 0}, "on_each_pair's_order": {"agree": 4, "disagree": 0, "too_close_to_tell": 2}, "mean_difference": -0.317, "mean_absolute_difference_as_percent_of_the_mean_size": 3.7, "mean_absolute_difference_in_changes_between_members_as_percent_of_their_mean_size": 13.3}, "B2GP-PLYP-D3(BJ) against ωB97M-V": {"on_each_member's_sign": {"agree": 4, "disagree": 0}, "on_each_pair's_order": {"agree": 5, "disagree": 0, "too_close_to_tell": 1}, "mean_difference": 0.0275, "mean_absolute_difference_as_percent_of_the_mean_size": 0.3, "mean_absolute_difference_in_changes_between_members_as_percent_of_their_mean_size": 2.7}, "CCSD(T) against ωB97M-V": {"on_each_member's_sign": {"agree": 4, "disagree": 0}, "on_each_pair's_order": {"agree": 5, "disagree": 0, "too_close_to_tell": 1}, "mean_difference": 0.13, "mean_absolute_difference_as_percent_of_the_mean_size": 1.5, "mean_absolute_difference_in_changes_between_members_as_percent_of_their_mean_size": 1.7}}}, {"quantity": "the adiabatic ionisation energy, in eV", "methods_and_checks": ["Single points in PySCF, in a triple-zeta basis with diffuse functions (quadruple zeta for CCSD(T)), on ωB97X-D3(BJ) structures, with a shared spin–orbit shift and, unless the value is vertical, zero-point energy. A member may never have been made. Each ion has the lowest form that any start reached. Other isomers weren't searched for, and may lie lower. The check that follows covers only the members that are marked as within it. On 23 measured adiabatic ionisation energies of transition metals' compounds (small oxides, carbonyls, Cp compounds and three monofluorides), ωB97M-V is off by a mean of 0.22 eV (2.9%), which passes the limit of 5% that was set beforehand, as do its trends."], "members": [{"member": "ZrF3(NMe2) (X = F)", "ωB97M-V": 8.45, "PBE0-D3(BJ)": 8.36, "r²SCAN-D4": 8.27, "B2GP-PLYP-D3(BJ)": 8.52, "CCSD(T)": 8.59}, {"member": "ZrCl3(NMe2) (X = Cl)", "note": "ZrCl3(NMe2)⁺ keeps 1 imaginary mode, of up to 66i cm⁻¹, which pushing the atoms that way didn't remove.", "ωB97M-V": 8.55, "PBE0-D3(BJ)": 8.41, "r²SCAN-D4": 8.33, "B2GP-PLYP-D3(BJ)": 8.59, "CCSD(T)": 8.69}, {"member": "Zr(NH2)3(NMe2) (X = NH2, amido)", "ωB97M-V": 7.1, "PBE0-D3(BJ)": 6.92, "r²SCAN-D4": 6.83, "B2GP-PLYP-D3(BJ)": 7.11, "CCSD(T)": 7.22}, {"member": "Zr(NMe2)(OH)3 (X = OH, hydroxo)", "ωB97M-V": 7.33, "PBE0-D3(BJ)": 7.22, "r²SCAN-D4": 7.15, "B2GP-PLYP-D3(BJ)": 7.36, "CCSD(T)": 7.45}], "agreement": {"margin": 0.05, "all methods": {"on_each_member's_sign": {"agree": 4, "disagree": 0}, "on_each_pair's_order": {"agree": 5, "disagree": 0, "too_close_to_tell": 1}}, "PBE0-D3(BJ) against ωB97M-V": {"on_each_member's_sign": {"agree": 4, "disagree": 0}, "on_each_pair's_order": {"agree": 5, "disagree": 0, "too_close_to_tell": 1}, "mean_difference": -0.13, "mean_absolute_difference_as_percent_of_the_mean_size": 1.7, "mean_absolute_difference_in_changes_between_members_as_percent_of_their_mean_size": 5.5}, "r²SCAN-D4 against ωB97M-V": {"on_each_member's_sign": {"agree": 4, "disagree": 0}, "on_each_pair's_order": {"agree": 6, "disagree": 0}, "mean_difference": -0.212, "mean_absolute_difference_as_percent_of_the_mean_size": 2.7, "mean_absolute_difference_in_changes_between_members_as_percent_of_their_mean_size": 5.7}, "B2GP-PLYP-D3(BJ) against ωB97M-V": {"on_each_member's_sign": {"agree": 4, "disagree": 0}, "on_each_pair's_order": {"agree": 6, "disagree": 0}, "mean_difference": 0.0375, "mean_absolute_difference_as_percent_of_the_mean_size": 0.5, "mean_absolute_difference_in_changes_between_members_as_percent_of_their_mean_size": 3.5}, "CCSD(T) against ωB97M-V": {"on_each_member's_sign": {"agree": 4, "disagree": 0}, "on_each_pair's_order": {"agree": 6, "disagree": 0}, "mean_difference": 0.13, "mean_absolute_difference_as_percent_of_the_mean_size": 1.7, "mean_absolute_difference_in_changes_between_members_as_percent_of_their_mean_size": 1.5}}}, {"quantity": "the adiabatic electron affinity, in eV", "methods_and_checks": ["Single points in PySCF, in a triple-zeta basis with diffuse functions (quadruple zeta for CCSD(T)), on ωB97X-D3(BJ) structures, with a shared spin–orbit shift and, unless the value is vertical, zero-point energy. A member may never have been made. Each ion has the lowest form that any start reached. Other isomers weren't searched for, and may lie lower. The check that follows covers only the members that are marked as within it. On 36 measured adiabatic electron affinities of transition metals' compounds (mostly oxides and carbonyls, with only two halides), ωB97M-V is off by a mean of 0.20 eV (9.8%), which passes the limit of 12% that was set beforehand, as do its trends."], "members": [{"member": "ZrF3(NMe2) (X = F)", "ωB97M-V": 0.23, "PBE0-D3(BJ)": 0.2, "r²SCAN-D4": 0.25, "B2GP-PLYP-D3(BJ)": 0.19, "CCSD(T)": 0.25}, {"member": "ZrCl3(NMe2) (X = Cl)", "ωB97M-V": 1.09, "PBE0-D3(BJ)": 1.02, "r²SCAN-D4": 0.99, "B2GP-PLYP-D3(BJ)": 0.92, "CCSD(T)": 0.98}, {"member": "Zr(NH2)3(NMe2) (X = NH2, amido)", "note": "In ωB97M-V the anion lies above the neutral and a free electron, so it's at best metastable. Zr(NH2)3(NMe2)⁻ holds its electron so weakly that more diffuse functions might bind it markedly more.", "ωB97M-V": -0.59, "PBE0-D3(BJ)": -0.51, "r²SCAN-D4": -0.45, "B2GP-PLYP-D3(BJ)": -0.55, "CCSD(T)": -0.48}, {"member": "Zr(NMe2)(OH)3 (X = OH, hydroxo)", "note": "No form of Zr(NMe2)(OH)3⁻ was found that holds its electron and lies less than 1 eV above Zr(NMe2)(OH)3, in ωB97X-D3(BJ) and without zero-point energy."}], "agreement": {"margin": 0.05, "all methods": {"on_each_member's_sign": {"agree": 3, "disagree": 0}, "on_each_pair's_order": {"agree": 3, "disagree": 0}}, "PBE0-D3(BJ) against ωB97M-V": {"on_each_member's_sign": {"agree": 3, "disagree": 0}, "on_each_pair's_order": {"agree": 3, "disagree": 0}, "mean_difference": -0.00667, "mean_absolute_difference_as_percent_of_the_mean_size": 9.4, "mean_absolute_difference_in_changes_between_members_as_percent_of_their_mean_size": 8.9}, "r²SCAN-D4 against ωB97M-V": {"on_each_member's_sign": {"agree": 3, "disagree": 0}, "on_each_pair's_order": {"agree": 3, "disagree": 0}, "mean_difference": 0.02, "mean_absolute_difference_as_percent_of_the_mean_size": 13.6, "mean_absolute_difference_in_changes_between_members_as_percent_of_their_mean_size": 14.3}, "B2GP-PLYP-D3(BJ) against ωB97M-V": {"on_each_member's_sign": {"agree": 3, "disagree": 0}, "on_each_pair's_order": {"agree": 3, "disagree": 0}, "mean_difference": -0.0567, "mean_absolute_difference_as_percent_of_the_mean_size": 13.1, "mean_absolute_difference_in_changes_between_members_as_percent_of_their_mean_size": 12.5}, "CCSD(T) against ωB97M-V": {"on_each_member's_sign": {"agree": 3, "disagree": 0}, "on_each_pair's_order": {"agree": 3, "disagree": 0}, "mean_difference": 0.00667, "mean_absolute_difference_as_percent_of_the_mean_size": 12.6, "mean_absolute_difference_in_changes_between_members_as_percent_of_their_mean_size": 13.1}}}, {"quantity": "the peak of the total cross section for ionisation by electrons, in Å²", "methods_and_checks": ["The binary-encounter-Bethe (BEB) model, on PySCF's Hartree–Fock orbitals with its threshold moved to DFT's ionisation energy, or on G₀W₀'s levels from ωB97X-D3(BJ). Both have core potentials beyond Ne. On 1 measured peak cross section of a transition metal's compound, BEB on Hartree–Fock's levels is off by 0.30 Å² (2.0%), but that is too few to judge."], "members": [{"member": "ZrF3(NMe2) (X = F)", "BEB on Hartree–Fock's levels": 13.1, "BEB on G₀W₀'s levels": 15.4}, {"member": "ZrCl3(NMe2) (X = Cl)", "BEB on Hartree–Fock's levels": 19.9, "BEB on G₀W₀'s levels": 22.7}, {"member": "Zr(NH2)3(NMe2) (X = NH2, amido)", "BEB on Hartree–Fock's levels": 20.0, "BEB on G₀W₀'s levels": 23.1}, {"member": "Zr(NMe2)(OH)3 (X = OH, hydroxo)", "BEB on Hartree–Fock's levels": 17.1, "BEB on G₀W₀'s levels": 19.9}], "agreement": {"BEB on G₀W₀'s levels against BEB on Hartree–Fock's levels": {"on_each_member's_sign": {"agree": 4, "disagree": 0}, "on_each_pair's_order": {"agree": 6, "disagree": 0}, "mean_difference": 2.75, "mean_absolute_difference_as_percent_of_the_mean_size": 15.7, "mean_absolute_difference_in_changes_between_members_as_percent_of_their_mean_size": 10.2}}}, {"quantity": "the mean static electronic polarisability, in Å³", "methods_and_checks": ["ωB97M-V without its VV10 term, in PySCF, with all electrons in x2c-TZVPPall and diffuse functions. The polarisability is the electronic part alone, from the dipole in small static fields. The check that follows covers only the members that are marked as within it. On 16 measured polarisabilities (of hydrides, halides, three metallocenes and OsO4), ωB97M-V is off by a mean of 0.31 Å³ (3.6%), which passes the limit of 6% that was set beforehand, as do its trends."], "members": [{"member": "ZrF3(NMe2) (X = F)", "ωB97M-V": 10.7}, {"member": "ZrCl3(NMe2) (X = Cl)", "ωB97M-V": 17.6}, {"member": "Zr(NH2)3(NMe2) (X = NH2, amido)", "ωB97M-V": 16.2}, {"member": "Zr(NMe2)(OH)3 (X = OH, hydroxo)", "ωB97M-V": 13.3}]}]}